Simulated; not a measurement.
{"formula": "YFeGe3", "space_group": "Cmcm", "property": "magnetic ground state among collinear orders", "method": {"name": "r²SCAN", "program": "dft", "known_error": "On metals of V to Ni other than oxides and halides in our tests, it told rightly whether a magnet has a net moment or is an antiferromagnet in 82 of 96, made strong magnets' net moments 14% too large on average, and gave moments to 13 of 22 that have no magnetic order. Its competing phases and elements may have used any of our builds. Put on one zero, their energies agreed within 0.13 meV per atom in nine of ten, but about one magnetic run in fifty ended in another state."}, "notes": ["The moments are spins alone, and a site's is that within a sphere whose radius is about 0.4 of its atom's shortest bond.", "r²SCAN puts the magnetic metals Cr, Fe and Co too low in energy beside many of their compounds, so one that has been made can seem unstable, most of all where that element is among its competing phases.", "Plain r²SCAN's moments in the antiferromagnetic metals that we tested were about right where the measured ones are large, but 1 to 2 μB too high where those are about 2 μB or less. Plain r²SCAN also gives moments, small or large, to many metals that have no magnetic order."], "caution": "Some of these results are doubtful; see the notes after them.", "structure": {"cell": {"a": 6.031, "b": 10.362, "c": 5.713}, "sites": [["Y", "4c", 0, 0.3156, 0.25], ["Fe", "4a", 0, 0, 0], ["Ge", "4c", 0, 0.8046, 0.25], ["Ge", "8g", 0.2069, 0.5876, 0.25]], "relaxed_in": "r²SCAN", "starting_structure": "a guess, made by putting other elements into a known structure and scaling its cell"}, "values": {"magnetic_order": "antiferromagnetic", "kind_of_order_is_decided_in_this_method": true, "net_moment_μB_per_formula_unit": 0.0, "site_moments_μB": {"Fe": [2.2, -2.2]}, "list_of_orders": [{"order": "the ground state's order (spins opposed in all of the Fe–Fe pairs at 2.86 Å and 2/3 at 6.01 Å)", "energy_meV_per_magnetic_atom": -119}, {"order": "spins opposed in half of the Fe–Fe pairs at 2.86 Å and 2/3 at 6.01 Å", "energy_meV_per_magnetic_atom": -48}, {"order": "spins opposed in none of the Fe–Fe pairs at 2.86 Å and 2/3 at 6.01 Å", "energy_meV_per_magnetic_atom": -11.2}, {"order": "spins opposed in all of the Fe–Fe pairs at 2.86 Å and none at 6.01 Å", "energy_meV_per_magnetic_atom": -10.0}, {"order": "parallel spins", "energy_meV_per_magnetic_atom": 0}]}, "ground_state": {"method": "r²SCAN", "program": "dft", "energy_above_hull_meV_per_atom": 166}, "notes_on_the_results": {"notes": ["By their coarse meshes of k-points, the list's energies can be several meV off.", "The crystal's relaxation began in space group P6_3/mmc with 10 atoms in the primitive cell, and didn't keep that symmetry.", "Another structure of this formula, one built by analogy with a form of YNiGe₃, in space group Cmmm, lies 103 meV per atom below the crystal.", "Spins are opposed in all of the Fe–Fe pairs at 2.86 Å. The spins form alternating (011) layers, 2.5 Å apart. In the usual hexagonal axes of the undistorted crystal, they are (102) layers.", "This is the lowest state found from 19 collinear starts. The list's distances and energies, per Fe, are from rougher runs with fewer k-points, on one structure from earlier in the search, far from the final one. With the two compared states relaxed and with the full k-points, this state lies 53 meV per Fe below parallel spins. The list leaves out further states, from +9.1 up.", "By our own fit to the orders' energies, the couplings compete. So a non-collinear order, which this search leaves out, is likely to be lower."]}}